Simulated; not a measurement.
{"formula": "Ba3YScS6", "space_group": "R-3c", "property": "surface energy and band edges", "of": {"face": "(1 2 -3 2)", "termination": "YS (out of Y2S3), with S at 0.17 Å beneath it as cut"}, "method": {"name": "r²SCAN+rVV10 on a slab, with HSE06 for the band edges that are marked so", "program": "dft", "known_error": "In our tests on ten faces, ionisation energies were on average 0.4 eV off in HSE06 and 0.8 in r²SCAN, and up to 1.1 and 1.7 too low (MgO), and seven faces' affinities 0.3 and 0.4 eV off on average, and up to 0.9 and 1.2; the surface energy is untested."}, "notes": ["The band edges are the crystal's own, and leave out the face's states in the gap.", "The cut isn't flat, but goes round some atoms.", "The cut breaks 14.2 Ba–S (3.15 to 3.32 Å), 2.4 Y–S (2.76 Å) and 1.2 Sc–S (2.59 Å) bonds per nm², for the two new faces together.", "The slab is bare and stoichiometric. A learned potential (PET-OMat) chose its cut and starting positions, from which r²SCAN+rVV10 relaxed it, with its middle held. A reconstruction may have been missed.", "The remaining notes are on the crystal's structure and ground state.", "The gap in r²SCAN+rVV10 is typically 20 to 30% too narrow, by our tests."], "structure": {"cell": {"a": 12.074, "c": 13.773}, "sites": [["Ba", "18e", 0.377, 0, 0.25], ["Y", "6a", 0, 0, 0.25], ["Sc", "6b", 0, 0, 0], ["S", "36f", 0.0244, 0.1798, 0.3847]], "relaxed_in": "r²SCAN+rVV10", "starting_structure": "a guess, made by putting other elements into another crystal's structure, and relaxing or resizing it with learned potentials", "slab": {"atoms": 110, "thickness_A": 17.1, "surface_cell": {"a": 11.53, "b": 14.68, "gamma": 92.2}}}, "values": {"surface_energy_J_per_m2": 0.82, "ionisation_energy_eV": 5.02, "electron_affinity_eV": 2.64, "ionisation_energy_hse06_eV": 5.34, "electron_affinity_hse06_eV": 2.31, "gap_at_face_eV": 2.14, "filled_surface_states_above_valence_top_eV": 0.24, "tensile_surface_stress_averaged_over_directions_N_per_m": 0.5, "outer_atoms_move_out_from_slab_middle_A": {"Y": -0.29, "S": -0.14}}, "ground_state": {"method": "r²SCAN+rVV10", "program": "dft", "energy_above_hull_meV_per_atom": 0, "magnetic_order": "none"}, "run_times": {"this_property": ["The learned potential PET-OMat, first guess at the structure, which DFT may not use (22 atoms): 9 s on 4 vCPUs (AMD EPYC).", "The learned potential PET-OMat, screening and relaxations of candidate slabs, 6 runs: from 53 s (at most 128 atoms, 1 face) to 3.6 min (at most 128 atoms, 12 faces) on 16 vCPUs, summing to 15 min.", "r²SCAN+rVV10 relaxation in a fixed cell, 6 runs (4 k-points, cell with vacuum): from 21 s (44 atoms, 4 steps) to 1.7 min (110 atoms, 6 steps) on 16 vCPUs (AMD EPYC), summing to 4.6 min.", "r²SCAN+rVV10 single point, 22 runs: from 11 s (44 atoms, 2 k-points, cell with vacuum) to 6.5 min (110 atoms, 25 k-points, cell with vacuum) on 16 vCPUs (AMD EPYC), summing to 31 min.", "r²SCAN+rVV10 single point, 5 runs (22 atoms): from 19 s (3×3×3 k-mesh) to 32 s (32 k-points) on 4 vCPUs, summing to 2.0 min.", "r²SCAN+rVV10 single point with band energies, 3 runs (cell with vacuum): from 65 s (66 atoms, 6 k-points, bands at 17 k-points) to 2.7 min (110 atoms, 4 k-points, bands at 14 k-points) on 16 vCPUs (AMD EPYC), summing to 5.2 min.", "r²SCAN+rVV10 single point with band energies (22 atoms, 3×3×3 k-mesh, bands at 1 k-point): 19 s on 4 vCPUs (AMD EPYC).", "HSE06 single point with band energies (22 atoms, 3×3×3 k-mesh, bands at 3 k-points): 40 s on 16 vCPUs (AMD EPYC).", "HSE06 single point, 3 runs (cell with vacuum): from 50 s (44 atoms, 2 k-points) to 2.2 min (66 atoms, 2 k-points) on 16 vCPUs (AMD EPYC), summing to 4.3 min.", "Together these used 16 vCPU-hours.", "These runs were for 8 cuts of its faces together."]}}